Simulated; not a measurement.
{"formula": "Y3C", "space_group": "Immm", "property": "magnetic moments under pressure", "method": {"name": "r²SCAN+rVV10, from cells of slightly less and more volume with the shape and atoms relaxed, at 0 K", "program": "dft", "known_error": "In our tests of r²SCAN on three strongly magnetic metals, the net moment's fall with pressure was within 12% of the measured one in two of them, but three times too small in YFe₂, and in 29 crystals whose d ln m/d ln V was 1 or more, another meta-GGA found no magnetic order in half, and typically differed by a factor of two in the rest."}, "notes": ["Its molecules, chains or layers are only weakly bound to one another, so the modulus, and any slope per GPa, is rough.", "The remaining notes are on the crystal's structure and ground state.", "r²SCAN+rVV10 can give a metal moments that are too large, or that the real one lacks, and can choose the wrong order."], "structure": {"cell": {"a": 3.63, "b": 5.02, "c": 11.316}, "sites": [["Y", "2a", 0, 0, 0], ["Y", "4i", 0, 0, 0.3515], ["C", "2d", 0.5, 0, 0.5]], "relaxed_in": "r²SCAN+rVV10", "starting_structure": "a calculated one from the Alexandria database"}, "values": {"log_moment_slope_with_log_volume": 0.24, "hydrostatic_bulk_modulus_GPa": 57.6}, "ground_state": {"method": "r²SCAN+rVV10", "program": "dft", "energy_above_hull_meV_per_atom": 51, "magnetic_order": "antiferromagnetic"}, "notes_on_the_results": {"notes": ["With 2% less and more volume (steps of 0.02 in ln V), and the shape and atoms relaxed, in the same magnetic order, the pressure changes by +1.19 and −1.12 GPa, which is a bulk modulus of 57.6 GPa. Each 1% of volume changes a by 0.31%, b by 0.25% and c by 0.44%.", "The integral of the spin density's size, which is 0.46 μB per atom, changes by −0.55% when squeezed and by +0.42% when stretched, so d ln m/d ln V is 0.24."]}, "run_times": {"this_property": ["r²SCAN+rVV10 relaxation in a fixed cell, 6 runs (8 atoms, 420 k-points, spin-polarised): from 16 s (1 step) to 28 s (3 steps) on 16 vCPUs (AMD EPYC), summing to 2.1 min."]}}